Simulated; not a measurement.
{"material": "amorphous Si₀.₆Ti₀.₄O₂ on Ge", "family": "amorphous insulators on silicon, germanium and other cubic channels", "design": {"channel": "Ge", "host": "Si", "guest": "Ti", "share": 0.4, "nitrogen": 0}, "what": "one periodic stack of amorphous Si₀.₆Ti₀.₄O₂ and Ge(001), with two interfaces", "formula": "Ti18Ge88O106Si27", "method": "A stack is periodic, with two abrupt interfaces on Ge(001), and has no native oxide, interlayer, hydrogen or fixed charge. The insulator has just enough extra anions to take the electrons of the faces' cut bonds. The insulator was melted and quenched between the faces by the learned potential PET-MAD, with every mass set to 25 u, under restraints that keep the channel whole, its back bonds free of anions, the anions apart and the film unpolarised. Then r²SCAN relaxed it for up to about eight steps at one k-point, with the channel's inner planes held, and lined up the two sides by the potentials at their atoms. The insulator's edges are medians over 6 cells of the glass alone, which PET-MAD quenched and r²SCAN relaxed. They are from PBE0 with 1/ε∞ of exact exchange, in one snapshot of PET-MAD's zero-point and 300 K vibrations. The channel's edges are HSE06's at r²SCAN's lattice, with the valence edge raised as spin–orbit coupling raises r²SCAN's. The code is our DFT code, but for the channel's lattice and spin–orbit shift and the glass's ε∞, which are VASP's.", "check_against_measurements": {"summary": "This method failed its check, against internal photoemission from one group on 12 channels and photoemission from seven groups on silicon. Between channels, a change in the insulator's conduction edge over the channel's valence edge was 0.68 eV off (root mean square), where 0.5 was allowed and predicting no change gives 0.70. A change of insulator was 0.69 eV off for electrons, against 0.64, and 0.87 for holes, against 0.92. Without silica, both were about twice as far off as predicting no change. Against internal photoemission, the conduction edges of insulators other than silica lay 0.5 eV too low on silicon, on average, and 0.5 eV too high on germanium. Barriers for holes were 0.7 eV too high on average, and Al₂O₃'s and HfO₂'s on silicon 0.9 to 2.3 eV too high. Nine of the alloy channels weren't compared, SiGe among them. The channel's gap, which the barrier for electrons subtracts, is unchecked, as are the density, the permittivity and the bonds.", "properties": {}}, "caveats": ["The potential feels no long-range field, and it sets where the ions near the interface end up, and so the interface's dipole. Melting eight pairs again in r²SCAN moved their mean barriers by up to 0.7 eV, and the standard errors leave that out.", "A stack has a gap if r²SCAN gives it over 0.3 eV at its one k-point. The others are averaged in, and the mean is unsound if they are the majority.", "By our own rule, a cell is partly crystallised if its cations' strongest Bragg peak is over half a perfect crystal's. Glassy ones have 0.15 to 0.4 of it, and some lie between.", "The hybrid's gaps of these glasses can miss those of real films by about 2 eV either way. Silica's is 9.9 eV against a measured 8.9 (Afanas'ev and Stesmans, 2000)."], "this_stack": {"electron_barrier_ev": 2.322, "hole_barrier_ev": 4.129, "r2scan_gap_at_one_k_point_ev": 0.62}, "mean_of_all_stacks": {"electron_barrier_ev": 2.337, "hole_barrier_ev": 4.111, "percent_with_a_gap": 80.0}, "partly_crystallised": false, "strongest_bragg_peak_of_the_cations": 0.247, "mean_atom_of_the_channel_faces": {"bonds_to_insulator_anions": 2.125, "bonds_to_insulator_cations": 0.062, "bonds_along_the_face": 0.0, "share_with_under_four_bonds": 0.062}, "largest_force_left_ev_angstrom": 0.074, "quench_ps": 14.1, "structure_from_learned_potential": {"lattice_angstrom": [[11.361, 0.0, 0.0], [0.0, 11.361, 0.0], [0.0, 0.0, 33.162]], "sites_fractional": [["Ge", 0.9566, 0.9973, 0.4303], ["Ge", 0.2478, 0.2908, 0.4274], ["Ge", 0.025, 0.4995, 0.4483], ["Ge", 0.276, 0.804, 0.4209], ["Ge", 0.5241, 0.0315, 0.4279], ["Ge", 0.7045, 0.2534, 0.4465], ["Ge", 0.4649, 0.4858, 0.433], ["Ge", 0.7707, 0.7713, 0.4291], ["Ge", 0.1112, 0.3999, 0.3843], ["Ge", 0.3736, 0.1423, 0.3883], ["Ge", 0.1116, 0.8977, 0.3861], ["Ge", 0.3759, 0.6332, 0.3843], ["Ge", 0.6213, 0.3808, 0.3896], ["Ge", 0.8556, 0.1399, 0.385], ["Ge", 0.628, 0.8805, 0.386], ["Ge", 0.8944, 0.6202, 0.3934], ["Ge", 0.0019, 0.2529, 0.3439], ["Ge", 0.2536, 0.0089, 0.3443], ["Ge", 0.0006, 0.7511, 0.345], ["Ge", 0.2506, 0.5063, 0.3421], ["Ge", 0.5046, 0.2547, 0.3437], ["Ge", 0.751, 0.0019, 0.3418], ["Ge", 0.5054, 0.7541, 0.3429], ["Ge", 0.7572, 0.5045, 0.3475], ["Ge", 0.125, 0.125, 0.2998], ["Ge", 0.375, 0.375, 0.2998], ["Ge", 0.125, 0.625, 0.2998], ["Ge", 0.375, 0.875, 0.2998], ["Ge", 0.625, 0.125, 0.2998], ["Ge", 0.875, 0.375, 0.2998], ["Ge", 0.625, 0.625, 0.2998], ["Ge", 0.875, 0.875, 0.2998], ["Ge", 0.0, 0.0, 0.2569], ["Ge", 0.25, 0.25, 0.2569], ["Ge", 0.0, 0.5, 0.2569], ["Ge", 0.25, 0.75, 0.2569], ["Ge", 0.5, 0.0, 0.2569], ["Ge", 0.75, 0.25, 0.2569], ["Ge", 0.5, 0.5, 0.2569], ["Ge", 0.75, 0.75, 0.2569], ["Ge", 0.125, 0.375, 0.2141], ["Ge", 0.375, 0.125, 0.2141], ["Ge", 0.125, 0.875, 0.2141], ["Ge", 0.375, 0.625, 0.2141], ["Ge", 0.625, 0.375, 0.2141], ["Ge", 0.875, 0.125, 0.2141], ["Ge", 0.625, 0.875, 0.2141], ["Ge", 0.875, 0.625, 0.2141], ["Ge", 0.0, 0.25, 0.1713], ["Ge", 0.25, 0.0, 0.1713], ["Ge", 0.0, 0.75, 0.1713], ["Ge", 0.25, 0.5, 0.1713], ["Ge", 0.5, 0.25, 0.1713], ["Ge", 0.75, 0.0, 0.1713], ["Ge", 0.5, 0.75, 0.1713], ["Ge", 0.75, 0.5, 0.1713], ["Ge", 0.125, 0.125, 0.1285], ["Ge", 0.375, 0.375, 0.1285], ["Ge", 0.125, 0.625, 0.1285], ["Ge", 0.375, 0.875, 0.1285], ["Ge", 0.625, 0.125, 0.1285], ["Ge", 0.875, 0.375, 0.1285], ["Ge", 0.625, 0.625, 0.1285], ["Ge", 0.875, 0.875, 0.1285], ["Ge", 0.0081, 0.9904, 0.0854], ["Ge", 0.2572, 0.2447, 0.0866], ["Ge", 0.0022, 0.4986, 0.0892], ["Ge", 0.2596, 0.7418, 0.0848], ["Ge", 0.5043, 0.9909, 0.0842], ["Ge", 0.7509, 0.2482, 0.0846], ["Ge", 0.5087, 0.4916, 0.0835], ["Ge", 0.7518, 0.7475, 0.0841], ["Ge", 0.1308, 0.3762, 0.0502], ["Ge", 0.3808, 0.1197, 0.0427], ["Ge", 0.13, 0.8576, 0.0417], ["Ge", 0.3909, 0.6201, 0.0416], ["Ge", 0.6276, 0.3654, 0.0371], ["Ge", 0.8842, 0.1211, 0.0462], ["Ge", 0.6275, 0.8642, 0.0382], ["Ge", 0.8816, 0.6166, 0.0454], ["Ge", 0.9984, 0.2649, 0.008], ["Ge", 0.2363, 0.0068, 0.0022], ["Ge", 0.025, 0.7097, 0.9998], ["Ge", 0.2423, 0.507, 0.0071], ["Ge", 0.53, 0.2033, 0.9959], ["Ge", 0.7532, 0.008, 0.0035], ["Ge", 0.508, 0.7324, 0.9912], ["Ge", 0.7882, 0.4726, 0.0019], ["O", 0.46, 0.5498, 0.63], ["O", 0.4149, 0.807, 0.9574], ["O", 0.459, 0.2064, 0.9489], ["O", 0.345, 0.3193, 0.8219], ["O", 0.9361, 0.6285, 0.6273], ["Ti", 0.157, 0.3687, 0.9311], ["Ti", 0.4405, 0.8975, 0.6605], ["O", 0.946, 0.6288, 0.7857], ["O", 0.4653, 0.2762, 0.679], ["Si", 0.676, 0.2175, 0.8527], ["O", 0.2541, 0.7803, 0.4765], ["O", 0.8609, 0.9726, 0.8792], ["O", 0.2037, 0.3314, 0.76], ["Ti", 0.0962, 0.0729, 0.9418], ["O", 0.254, 0.048, 0.9497], ["O", 0.7489, 0.0103, 0.6038], ["Si", 0.9142, 0.1039, 0.866], ["O", 0.0437, 0.5506, 0.5615], ["Ti", 0.0606, 0.2035, 0.6689], ["O", 0.8099, 0.8238, 0.6462], ["O", 0.4068, 0.6813, 0.7658], ["O", 0.6099, 0.1644, 0.8916], ["O", 0.5849, 0.89, 0.6406], ["O", 0.8545, 0.2623, 0.4637], ["O", 0.5006, 0.768, 0.8816], ["O", 0.975, 0.5248, 0.8548], ["O", 0.3814, 0.152, 0.8766], ["Ti", 0.8873, 0.8493, 0.9234], ["Ti", 0.3801, 0.9014, 0.4979], ["Ti", 0.821, 0.8447, 0.8377], ["Ti", 0.369, 0.1742, 0.6491], ["O", 0.7949, 0.2183, 0.5774], ["Si", 0.0779, 0.3864, 0.7469], ["O", 0.0627, 0.9187, 0.9232], ["O", 0.0938, 0.521, 0.7301], ["Si", 0.1087, 0.0429, 0.8111], ["Si", 0.4344, 0.8185, 0.7562], ["O", 0.5672, 0.5792, 0.8248], ["O", 0.8871, 0.4188, 0.5942], ["O", 0.4004, 0.6004, 0.4739], ["O", 0.5935, 0.0194, 0.7463], ["O", 0.7544, 0.7522, 0.9204], ["O", 0.1247, 0.0174, 0.7631], ["O", 0.9884, 0.3998, 0.7855], ["O", 0.5916, 0.516, 0.4634], ["Si", 0.1926, 0.9089, 0.7409], ["O", 0.4084, 0.2258, 0.5265], ["O", 0.4915, 0.0461, 0.4855], ["O", 0.2757, 0.4239, 0.9636], ["O", 0.6695, 0.1045, 0.432], ["O", 0.9508, 0.7695, 0.8741], ["O", 0.2193, 0.2006, 0.6645], ["O", 0.0387, 0.8162, 0.656], ["O", 0.9963, 0.2402, 0.6209], ["O", 0.4134, 0.4313, 0.7553], ["O", 0.3757, 0.9181, 0.439], ["O", 0.3635, 0.7673, 0.6385], ["O", 0.6202, 0.1886, 0.6286], ["O", 0.5364, 0.8438, 0.7904], ["Si", 0.1071, 0.9388, 0.657], ["O", 0.6293, 0.3515, 0.847], ["O", 0.9787, 0.0926, 0.8223], ["O", 0.8396, 0.9443, 0.965], ["Si", 0.6928, 0.6582, 0.5765], ["Si", 0.3166, 0.2549, 0.5627], ["O", 0.9729, 0.7206, 0.9494], ["O", 0.0003, 0.0651, 0.4764], ["Si", 0.484, 0.1253, 0.9086], ["O", 0.1224, 0.9166, 0.8341], ["Ti", 0.6597, 0.9833, 0.7948], ["Ti", 0.0184, 0.6166, 0.8963], ["O", 0.595, 0.6086, 0.5457], ["O", 0.6487, 0.1078, 0.983], ["Ti", 0.9971, 0.2228, 0.4872], ["Si", 0.2619, 0.0114, 0.5846], ["Si", 0.5884, 0.5393, 0.6514], ["O", 0.0267, 0.3, 0.7117], ["O", 0.7837, 0.4791, 0.8156], ["O", 0.47, 0.8293, 0.7094], ["O", 0.9886, 0.2647, 0.5402], ["O", 0.7455, 0.7082, 0.8324], ["Si", 0.9193, 0.2845, 0.5826], ["Si", 0.2845, 0.2276, 0.8526], ["Ti", 0.0225, 0.6612, 0.7397], ["Si", 0.6898, 0.1333, 0.5906], ["O", 0.3196, 0.9004, 0.7631], ["O", 0.8194, 0.6147, 0.5599], ["Si", 0.5312, 0.1631, 0.5142], ["O", 0.5974, 0.1125, 0.5539], ["O", 0.6758, 0.6153, 0.6231], ["Ti", 0.4351, 0.5671, 0.7291], ["Si", 0.2662, 0.6369, 0.4862], ["O", 0.2356, 0.5762, 0.6185], ["Si", 0.4274, 0.8571, 0.9107], ["O", 0.5847, 0.6338, 0.9592], ["O", 0.4393, 0.0567, 0.686], ["O", 0.1199, 0.7872, 0.7457], ["O", 0.1578, 0.6776, 0.8851], ["O", 0.6513, 0.1339, 0.814], ["Ti", 0.5208, 0.1433, 0.725], ["O", 0.3652, 0.3738, 0.4495], ["Si", 0.9217, 0.5057, 0.8101], ["O", 0.2088, 0.3025, 0.8852], ["Ti", 0.1972, 0.523, 0.5694], ["O", 0.8884, 0.3606, 0.9896], ["Ti", 0.5852, 0.7411, 0.8349], ["O", 0.8731, 0.8769, 0.4487], ["O", 0.2435, 0.3748, 0.556], ["O", 0.3242, 0.5941, 0.6915], ["O", 0.2045, 0.1359, 0.8274], ["Si", 0.71, 0.8805, 0.6175], ["O", 0.81, 0.9242, 0.7903], ["O", 0.4891, 0.9846, 0.9162], ["O", 0.1529, 0.6256, 0.9911], ["O", 0.2592, 0.6243, 0.5341], ["O", 0.0258, 0.0473, 0.6725], ["O", 0.7926, 0.5444, 0.9551], ["O", 0.3681, 0.0216, 0.6182], ["O", 0.816, 0.2064, 0.8629], ["O", 0.4061, 0.2009, 0.7581], ["Ti", 0.5673, 0.65, 0.4939], ["Si", 0.6059, 0.2801, 0.6657], ["Ti", 0.1441, 0.8395, 0.881], ["O", 0.3894, 0.2648, 0.6044], ["O", 0.4805, 0.7957, 0.5078], ["O", 0.2278, 0.1429, 0.5688], ["O", 0.0857, 0.2494, 0.9624], ["O", 0.9095, 0.6895, 0.7026], ["O", 0.1681, 0.5769, 0.458], ["Si", 0.6659, 0.4899, 0.8433], ["O", 0.2953, 0.8705, 0.8927], ["O", 0.665, 0.9002, 0.8456], ["Si", 0.3411, 0.3202, 0.773], ["O", 0.5707, 0.5771, 0.6984], ["O", 0.6148, 0.2546, 0.4908], ["Si", 0.3455, 0.6265, 0.6442], ["O", 0.6572, 0.2245, 0.7069], ["O", 0.2119, 0.9302, 0.6919], ["Si", 0.9192, 0.7393, 0.657], ["O", 0.3037, 0.9392, 0.5452], ["O", 0.01, 0.1373, 0.8999], ["O", 0.6924, 0.8004, 0.5776], ["O", 0.0575, 0.4863, 0.9283], ["Si", 0.6992, 0.6217, 0.9292], ["O", 0.6807, 0.5422, 0.8895], ["O", 0.6902, 0.7313, 0.4728], ["O", 0.145, 0.26, 0.4671], ["O", 0.0778, 0.0541, 0.9973], ["O", 0.6454, 0.4084, 0.6516], ["Si", 0.9217, 0.5539, 0.5862], ["O", 0.1543, 0.959, 0.6113]]}, "structure_after_r2scan": {"lattice_angstrom": [[11.361, 0.0, 0.0], [0.0, 11.361, 0.0], [0.0, 0.0, 33.162]], "sites_fractional": [["Ge", 0.9538, 0.9907, 0.4306], ["Ge", 0.2445, 0.2836, 0.4254], ["Ge", 0.0179, 0.4965, 0.4455], ["Ge", 0.2715, 0.7984, 0.4194], ["Ge", 0.5185, 0.0276, 0.4257], ["Ge", 0.6955, 0.2506, 0.444], ["Ge", 0.4574, 0.4834, 0.4312], ["Ge", 0.7659, 0.7671, 0.4271], ["Ge", 0.1098, 0.3948, 0.3844], ["Ge", 0.3689, 0.1373, 0.388], ["Ge", 0.1079, 0.8927, 0.3849], ["Ge", 0.3717, 0.6295, 0.3825], ["Ge", 0.6203, 0.377, 0.3869], ["Ge", 0.8667, 0.1254, 0.3811], ["Ge", 0.6231, 0.876, 0.386], ["Ge", 0.8903, 0.6188, 0.3931], ["Ge", 0.0017, 0.2531, 0.3428], ["Ge", 0.2506, 0.0062, 0.3438], ["Ge", 0.9958, 0.7476, 0.3442], ["Ge", 0.2464, 0.5015, 0.3413], ["Ge", 0.5001, 0.2509, 0.3432], ["Ge", 0.7451, 0.9968, 0.3412], ["Ge", 0.5026, 0.7511, 0.342], ["Ge", 0.7557, 0.5037, 0.3464], ["Ge", 0.125, 0.125, 0.2998], ["Ge", 0.375, 0.375, 0.2998], ["Ge", 0.125, 0.625, 0.2998], ["Ge", 0.375, 0.875, 0.2998], ["Ge", 0.625, 0.125, 0.2998], ["Ge", 0.875, 0.375, 0.2998], ["Ge", 0.625, 0.625, 0.2998], ["Ge", 0.875, 0.875, 0.2998], ["Ge", 0.0, 0.0, 0.2569], ["Ge", 0.25, 0.25, 0.2569], ["Ge", 0.0, 0.5, 0.2569], ["Ge", 0.25, 0.75, 0.2569], ["Ge", 0.5, 0.0, 0.2569], ["Ge", 0.75, 0.25, 0.2569], ["Ge", 0.5, 0.5, 0.2569], ["Ge", 0.75, 0.75, 0.2569], ["Ge", 0.125, 0.375, 0.2141], ["Ge", 0.375, 0.125, 0.2141], ["Ge", 0.125, 0.875, 0.2141], ["Ge", 0.375, 0.625, 0.2141], ["Ge", 0.625, 0.375, 0.2141], ["Ge", 0.875, 0.125, 0.2141], ["Ge", 0.625, 0.875, 0.2141], ["Ge", 0.875, 0.625, 0.2141], ["Ge", 0.0, 0.25, 0.1713], ["Ge", 0.25, 0.0, 0.1713], ["Ge", 0.0, 0.75, 0.1713], ["Ge", 0.25, 0.5, 0.1713], ["Ge", 0.5, 0.25, 0.1713], ["Ge", 0.75, 0.0, 0.1713], ["Ge", 0.5, 0.75, 0.1713], ["Ge", 0.75, 0.5, 0.1713], ["Ge", 0.125, 0.125, 0.1285], ["Ge", 0.375, 0.375, 0.1285], ["Ge", 0.125, 0.625, 0.1285], ["Ge", 0.375, 0.875, 0.1285], ["Ge", 0.625, 0.125, 0.1285], ["Ge", 0.875, 0.375, 0.1285], ["Ge", 0.625, 0.625, 0.1285], ["Ge", 0.875, 0.875, 0.1285], ["Ge", 0.0055, 0.994, 0.0853], ["Ge", 0.2546, 0.2477, 0.0867], ["Ge", 0.001, 0.5005, 0.0891], ["Ge", 0.2557, 0.7444, 0.0848], ["Ge", 0.5008, 0.9933, 0.0842], ["Ge", 0.748, 0.2513, 0.0848], ["Ge", 0.5055, 0.4949, 0.0836], ["Ge", 0.7495, 0.7493, 0.0846], ["Ge", 0.1293, 0.3797, 0.0489], ["Ge", 0.3757, 0.1226, 0.0423], ["Ge", 0.1258, 0.8607, 0.0411], ["Ge", 0.3853, 0.6228, 0.0412], ["Ge", 0.6241, 0.3695, 0.0367], ["Ge", 0.8814, 0.1261, 0.0458], ["Ge", 0.6253, 0.8679, 0.0385], ["Ge", 0.8795, 0.6199, 0.0453], ["Ge", 0.992, 0.2729, 0.0079], ["Ge", 0.2267, 0.0137, 0.0024], ["Ge", 0.0219, 0.7128, 0.9998], ["Ge", 0.2372, 0.5121, 0.0054], ["Ge", 0.5238, 0.2079, 0.9966], ["Ge", 0.7471, 0.0149, 0.0042], ["Ge", 0.5011, 0.7399, 0.9924], ["Ge", 0.7847, 0.477, 0.0021], ["O", 0.4493, 0.5537, 0.6259], ["O", 0.4067, 0.8178, 0.9593], ["O", 0.4502, 0.2119, 0.9497], ["O", 0.325, 0.3253, 0.8189], ["O", 0.9317, 0.6203, 0.6264], ["Ti", 0.1474, 0.3745, 0.9297], ["Ti", 0.4321, 0.8985, 0.6594], ["O", 0.924, 0.6311, 0.7819], ["O", 0.447, 0.2772, 0.6741], ["Si", 0.666, 0.2244, 0.8548], ["O", 0.2498, 0.7739, 0.4746], ["O", 0.85, 0.9813, 0.8793], ["O", 0.1809, 0.3357, 0.7574], ["Ti", 0.0871, 0.0811, 0.942], ["O", 0.2444, 0.0521, 0.9496], ["O", 0.7356, 0.0074, 0.5985], ["Si", 0.9058, 0.1108, 0.866], ["O", 0.0334, 0.5441, 0.5592], ["Ti", 0.0442, 0.2053, 0.665], ["O", 0.8023, 0.8188, 0.6383], ["O", 0.3956, 0.6808, 0.7633], ["O", 0.6085, 0.1692, 0.8949], ["O", 0.5786, 0.8937, 0.641], ["O", 0.8467, 0.2592, 0.4595], ["O", 0.4872, 0.7733, 0.8835], ["O", 0.9667, 0.5314, 0.8509], ["O", 0.3853, 0.168, 0.8742], ["Ti", 0.8811, 0.8558, 0.9247], ["Ti", 0.3766, 0.8944, 0.4959], ["Ti", 0.799, 0.8577, 0.8397], ["Ti", 0.3532, 0.172, 0.6454], ["O", 0.7817, 0.2161, 0.5738], ["Si", 0.0551, 0.3888, 0.7434], ["O", 0.0532, 0.9258, 0.9222], ["O", 0.0711, 0.5228, 0.7261], ["Si", 0.1015, 0.0439, 0.8111], ["Si", 0.421, 0.8192, 0.7554], ["O", 0.5517, 0.5835, 0.8268], ["O", 0.8629, 0.4225, 0.5875], ["O", 0.3948, 0.5936, 0.472], ["O", 0.567, 0.025, 0.7484], ["O", 0.7443, 0.7616, 0.9219], ["O", 0.1132, 0.0201, 0.7627], ["O", 0.965, 0.4024, 0.7819], ["O", 0.5863, 0.5092, 0.4607], ["Si", 0.1762, 0.9098, 0.7396], ["O", 0.3925, 0.2189, 0.5211], ["O", 0.4866, 0.0396, 0.4831], ["O", 0.2667, 0.432, 0.9607], ["O", 0.6614, 0.1042, 0.4281], ["O", 0.9358, 0.7745, 0.8744], ["O", 0.2025, 0.2019, 0.659], ["O", 0.0271, 0.8139, 0.6539], ["O", 0.9807, 0.2501, 0.6175], ["O", 0.393, 0.432, 0.7515], ["O", 0.3703, 0.9121, 0.437], ["O", 0.3543, 0.77, 0.6364], ["O", 0.6117, 0.1838, 0.6272], ["O", 0.5182, 0.8456, 0.7913], ["Si", 0.0945, 0.9376, 0.6544], ["O", 0.6179, 0.3584, 0.8505], ["O", 0.9734, 0.0966, 0.8227], ["O", 0.8338, 0.9542, 0.9649], ["Si", 0.6825, 0.6581, 0.5744], ["Si", 0.3041, 0.2463, 0.5585], ["O", 0.9662, 0.7275, 0.9496], ["O", 0.9906, 0.0643, 0.4758], ["Si", 0.4778, 0.1338, 0.9092], ["O", 0.1137, 0.9162, 0.8331], ["Ti", 0.636, 0.9929, 0.7973], ["Ti", 0.0046, 0.6208, 0.894], ["O", 0.5931, 0.5972, 0.5431], ["O", 0.641, 0.1119, 0.9833], ["Ti", 0.9894, 0.2227, 0.4844], ["Si", 0.2534, 0.0028, 0.582], ["Si", 0.576, 0.5381, 0.6481], ["O", 0.0075, 0.3, 0.7082], ["O", 0.7672, 0.4862, 0.816], ["O", 0.46, 0.8328, 0.7089], ["O", 0.9755, 0.2681, 0.5369], ["O", 0.7282, 0.7179, 0.8326], ["Si", 0.9026, 0.2883, 0.5786], ["Si", 0.2774, 0.2314, 0.8516], ["Ti", 0.0026, 0.6639, 0.7367], ["Si", 0.6766, 0.1322, 0.5877], ["O", 0.3037, 0.8976, 0.7614], ["O", 0.8155, 0.6316, 0.5592], ["Si", 0.5188, 0.16, 0.5109], ["O", 0.5815, 0.1151, 0.5518], ["O", 0.668, 0.6118, 0.6207], ["Ti", 0.4211, 0.5679, 0.726], ["Si", 0.2602, 0.6302, 0.4837], ["O", 0.2251, 0.5774, 0.6151], ["Si", 0.4154, 0.8647, 0.9123], ["O", 0.5751, 0.6405, 0.9599], ["O", 0.4238, 0.0575, 0.6838], ["O", 0.1006, 0.79, 0.7439], ["O", 0.1443, 0.6815, 0.8838], ["O", 0.63, 0.1433, 0.8162], ["Ti", 0.4997, 0.1456, 0.7238], ["O", 0.3634, 0.3665, 0.4467], ["Si", 0.9046, 0.5098, 0.8077], ["O", 0.1995, 0.3012, 0.8847], ["Ti", 0.187, 0.5166, 0.567], ["O", 0.8807, 0.3633, 0.9877], ["Ti", 0.5681, 0.745, 0.8362], ["O", 0.8655, 0.8741, 0.4475], ["O", 0.2305, 0.3668, 0.5531], ["O", 0.3116, 0.5959, 0.6881], ["O", 0.2018, 0.1318, 0.828], ["Si", 0.6961, 0.8794, 0.6138], ["O", 0.7867, 0.9375, 0.7922], ["O", 0.4764, 0.9928, 0.9154], ["O", 0.1474, 0.629, 0.9884], ["O", 0.2509, 0.6155, 0.5314], ["O", 0.0111, 0.0484, 0.6667], ["O", 0.785, 0.5526, 0.9558], ["O", 0.3581, 0.0173, 0.6159], ["O", 0.8077, 0.2129, 0.8604], ["O", 0.3799, 0.2041, 0.7544], ["Ti", 0.5643, 0.6424, 0.4918], ["Si", 0.5888, 0.2782, 0.663], ["Ti", 0.133, 0.8436, 0.8811], ["O", 0.381, 0.2554, 0.5993], ["O", 0.4775, 0.7882, 0.5046], ["O", 0.2171, 0.133, 0.5651], ["O", 0.0792, 0.2566, 0.9619], ["O", 0.8891, 0.6926, 0.6995], ["O", 0.1631, 0.5722, 0.4548], ["Si", 0.6529, 0.4967, 0.8453], ["O", 0.2833, 0.8756, 0.894], ["O", 0.6446, 0.9106, 0.8477], ["Si", 0.318, 0.3241, 0.7701], ["O", 0.5564, 0.5758, 0.695], ["O", 0.6022, 0.2517, 0.4873], ["Si", 0.3347, 0.6289, 0.641], ["O", 0.635, 0.226, 0.7054], ["O", 0.1948, 0.9328, 0.6906], ["Si", 0.9082, 0.7361, 0.6536], ["O", 0.2979, 0.9296, 0.543], ["O", 0.9986, 0.1463, 0.9003], ["O", 0.6634, 0.799, 0.5751], ["O", 0.0446, 0.4902, 0.9256], ["Si", 0.6908, 0.6308, 0.9307], ["O", 0.6725, 0.5536, 0.8903], ["O", 0.6872, 0.7224, 0.4709], ["O", 0.1392, 0.2523, 0.4645], ["O", 0.0687, 0.0597, 0.9967], ["O", 0.6286, 0.4056, 0.6479], ["Si", 0.9112, 0.5552, 0.5837], ["O", 0.1456, 0.9511, 0.6087]]}, "definitions": "The barrier for holes is the channel's valence edge less the insulator's, and that for electrons is the insulator's conduction edge less the channel's. By our own rule, the glass's valence edge passes over one filled level for every 20 anions, which in oxides usually puts it 0.2 to 0.7 eV under the highest, and with nitrogen can put it further. Its conduction edge passes over up to as many empty levels that are spread over fewer than ten atoms.", "run_times": ["r²SCAN and HSE06 on the channel's crystal in our DFT code (8 atoms): 44 s on 16 vCPUs (Intel Xeon).", "melt, quench and vibrations of the glass with PET-MAD, 6 runs (111 atoms): 844 to 1,694 s each on 4 vCPUs (AMD EPYC, Intel Xeon).", "r²SCAN relaxation of the glass in our DFT code, 6 runs (111 atoms): 128 to 650 s each on 16 vCPUs (AMD EPYC).", "levels of the glass in our DFT code, once with HSE06 and twice with dielectric-dependent PBE0, 6 runs (111 atoms): 292 to 588 s each on 16 vCPUs (AMD EPYC, Intel Xeon).", "melt and quench of the insulator on the channel with PET-MAD, 10 runs (239 atoms): 868 to 1,263 s each on 16 vCPUs (AMD EPYC).", "r²SCAN relaxation of the stack in our DFT code, 10 runs (239 atoms): 219 to 522 s each on 16 vCPUs (AMD EPYC, Intel Xeon)."]}